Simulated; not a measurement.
{"formula": "LiCu2UCl8", "space_group": "P-1", "property": "refractive index and optical absorption", "method": {"name": "r²SCAN+U by independent particles, moved to HSE06's gap, without excitons, local fields, phonons or spin–orbit coupling", "program": "dft", "known_error": "We have no test on magnets, and in our tests on 54 other crystals with direct gaps over 1.2 eV, it missed the refractive index measured below the gap by 3% on average."}, "notes": ["Spin–orbit coupling, which is left out, splits a partly filled f shell, and may change the gap and this spectrum markedly.", "The onsets share the error of HSE06's gap. We have no test on such magnets, and in our tests on four magnetic dioxides of actinides HSE06 missed the measured gap by 0.3 eV on average.", "Coordinates of k are in the reciprocal axes of the conventional cell.", "The remaining notes are on the crystal's structure and ground state.", "r²SCAN binds monovalent Cu in halides too weakly against divalent Cu and the metal, by 0.3 to 0.5 eV for each Cu atom in our tests against measurement. So it makes the real CuCl, CuBr and CuI unstable, and halides with less Cu too stable.", "The ground state's moments on uranium are the spins alone, without the orbital moments that spin–orbit coupling brings. The real moments on uranium, and their order, may be quite different, or they may vanish.", "r²SCAN+U can choose the wrong magnetic order, or give one to a crystal that really has none."], "caution": "Some of these results are doubtful; see the notes after them.", "structure": {"cell": {"a": 6.416, "b": 6.49, "c": 7.715, "alpha": 72.42, "beta": 90.17, "gamma": 79.72}, "sites": [["Li", "1a", 0, 0, 0], ["Cu", "2i", 0.4474, 0.3763, 0.1481], ["U", "1b", 0, 0, 0.5], ["Cl", "2i", 0.1097, 0.2253, 0.698], ["Cl", "2i", 0.1265, 0.2468, 0.1818], ["Cl", "2i", 0.376, 0.7492, 0.0623], ["Cl", "2i", 0.379, 0.7434, 0.566]], "relaxed_in": "r²SCAN+U (U = 1 eV on uranium)", "starting_structure": "a calculated one from the Alexandria database"}, "values": {"refractive_index_at_long_wavelengths": 1.94, "electronic_permittivity": 3.75, "refractive_index_at_589_nm": 1.67, "refractive_index_at_589_nm_by_polarisation": {"at 45° from c": 1.74, "at 44° from a": 1.77, "at 44° from b": 1.87}, "birefringence_at_long_wavelengths": 0.188, "birefringence_at_589_nm": 0.135, "abbe_number": null, "onset_of_direct_absorption_at_1_per_μm_eV": 1.58, "onset_above_band_gap_eV": 0.0, "onset_of_direct_absorption_at_10_per_μm_eV": 1.77, "direct_absorption_at_589_nm_per_μm": 13, "efficiency_of_an_ideal_solar_cell_0.5_μm_thick_by_direct_absorption_percent": 27.2}, "ground_state": {"method": "r²SCAN+U", "program": "dft", "energy_above_hull_meV_per_atom": 34, "magnetic_order": "ferrimagnetic", "kind_of_order_is_decided_in_this_method": false}, "notes_on_the_results": {"notes": ["Every transition is moved up by 1.26 eV, which makes the least direct gap 1.58 eV, as in HSE06. That is also its band gap.", "The transition across r²SCAN+U's least direct gap, at the zone-boundary point k = (0.5, 0.5, 0.5), is weak: its Kane energy 2|p|²/m is 0.03 eV, as a mean over polarisations. No transition at that point up to 3.0 eV higher has a mean Kane energy of 1 eV.", "Some polarisation reaches 1 per μm at 1.58 eV, and at 1.75 eV all of them do, a spread of 0.17 eV. The first polarisation lies at 12° from a and the last at 29° from b, 88° apart.", "Up to 9 eV, the mean ε₂, smoothed by 0.1 eV, has 5 peaks, of which the lowest in energy and the most prominent are 1.9 at 2.0 eV, 1.4 at 3.0 eV, 1.7 at 5.9 eV and 2.8 at 8.3 eV.", "Light of 589 nm lies above the direct gap, so the index there is the real part of a complex one, which we haven't tested and which can change fast with the wavelength. The mean index doesn't rise from 656 nm to 486, where it is 1.99 and 1.87, so it has no Abbe number.", "Sunlight (AM1.5G) offers 26.3 mA/cm² above the band gap of 1.58 eV, of which a film 500 nm thick on a mirror, with no reflection at its front, absorbs 23.1. With only the radiative loss of a perfect absorber with that gap, a film's efficiency would be 27.2%. That is as uncertain as the absorption near the edge.", "The shift exceeds the gap that it corrects, so the strength of the absorption near the edge is uncertain. Where that absorption is strong, the index is uncertain too, even at long wavelengths. In a magnet one shift for all transitions is crude, and those within an ion's own shell, which colour many such crystals, are missing. With uranium, spin–orbit coupling could lower the edge by anything from almost nothing to about 1.2 eV, and no value from this spectrum is corrected for that. If p, d or f levels of uranium form a band edge, spin–orbit coupling mixes them, which can brighten a weak or forbidden transition, though not one that parity forbids, and can shrink the spread between polarisations. r²SCAN+U misplaces the f levels of uranium, so the transitions from or to them are unreliable.", "The remaining notes are on the crystal's structure and ground state.", "The magnetic order is undecided, since the lowest states are too close to rank with confidence.", "The gap depends on the order: in r²SCAN+U and on the same k-points, another state, with opposed spins and no net moment, has a gap that is 0.06 eV wider.", "The crystal has moments on Cu, which has no U, and in our tests on such compounds the gap in r²SCAN+U was typically a third of HSE06's."]}, "run_times": {"this_property": ["HSE06 single point with band energies, 2 runs (12 atoms, 24 k-points, bands at 4 k-points, spin-polarised): 20 to 53 min each on 16 vCPUs (Intel Xeon).", "PBEsol+U single point, 2 runs (12 atoms, 12 k-points, spin-polarised): 15 s to 2.6 min each on 4 vCPUs (Intel Xeon).", "PBEsol+U search for the lowest filling of the orbitals (12 atoms, 12 k-points, spin-polarised, light settings): 2.9 min on 4 vCPUs (Intel Xeon).", "r²SCAN+U single point with independent-particle optics, 2 runs (12 atoms, 144 k-points, spin-polarised): 3.8 min (1 k-point for the optics, 28 empty bands) and 23 min (68 empty bands, k·p interpolation between the k-points) on 16 vCPUs (Intel Xeon).", "Together these used 27 vCPU-hours."]}}